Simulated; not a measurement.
{"formula": "PbCo(SeO4)2", "space_group": "C2/m", "property": "effective masses", "method": {"name": "r²SCAN+U without spin–orbit coupling or phonons, as the bare bands' conductivity masses, averaged over each edge's carriers at 300 K", "program": "The DFT code and BoltzTraP2 26.3.1"}, "notes": ["A carrier's mass is the harmonic mean over directions.", "The distance to the next band is the least at one k-point, among the states within 0.1 eV of the edge.", "The masses are averaged over magnetic domains.", "Spin–orbit coupling on its heavy atoms can change the masses markedly.", "The moments are held in their order, which a real crystal may have lost at 300 K. Another order, even of nearly the same energy, can halve or double a heavy mass.", "These masses can depend strongly on the U, and with the same U two codes differed by a quarter in one of our tests. Real carriers in such a crystal may hop as small polarons, which are left out.", "The remaining notes are on the crystal's structure and ground state.", "In our tests on oxides, the gap in r²SCAN with a U missed measured ones by 0.5 eV on average, and was about as often too wide as too narrow.", "With spin–orbit coupling a gap in r²SCAN+U is usually too narrow, so it needn't be nearer the real one than the gap without.", "r²SCAN+U can choose the wrong magnetic order, or give one to a crystal that really has none."], "caution": "Some of these results are doubtful; see the notes after them.", "structure": {"cell": {"a": 8.265, "b": 5.528, "c": 7.57, "beta": 94.33}, "sites": [["Pb", "2a", 0, 0, 0], ["Co", "2c", 0, 0, 0.5], ["Se", "4i", 0.3719, 0, 0.7163], ["O", "4i", 0.243, 0, 0.5424], ["O", "4i", 0.2975, 0, 0.9118], ["O", "8j", 0.0122, 0.2546, 0.2898]], "relaxed_in": "r²SCAN+U (U = 2.3 eV on Co)", "starting_structure": "a calculated one from the Alexandria database"}, "values": {"electron_mass_mₑ": 0.64, "electron_masses_by_direction_mₑ": {"along b": 0.45, "at 9° from c": 0.7, "at 9° from the normal to the bc plane": 1.0}, "electron_density_of_states_mass_mₑ": 0.65, "effective_density_of_conduction_states_at_300_K_per_cm3": 1.3e+19, "distance_to_the_next_conduction_band_of_its_spin_eV": 0.2, "hole_mass_mₑ": 10, "hole_masses_by_direction_mₑ": {"at 14° from the normal to the ab plane": 4.9, "along b": 15, "at 14° from a": 41}, "hole_density_of_states_mass_mₑ": 13, "effective_density_of_valence_states_at_300_K_per_cm3": 1.2e+21, "distance_to_the_next_valence_band_of_its_spin_eV": 0.09}, "ground_state": {"method": "r²SCAN+U", "program": "dft", "energy_above_hull_meV_per_atom": 16, "magnetic_order": "antiferromagnetic"}, "notes_on_the_results": {"notes": ["The magnetic cell is twice as large as the crystal's primitive cell. That folds the bands, so the next band can be the same one, brought from another wavevector."], "on_the_method": {"known_error": "We have no test on magnets or on bands as narrow as its holes', whose masses depend strongly on the functional and the U, and whose real carriers often hop as small polarons."}}, "run_times": {"this_property": ["r²SCAN+U single point with band energies, 5 runs (24 atoms, 128 k-points, spin-polarised): from 61 s to 2.9 min (both of those: bands at 320 k-points) on 16 vCPUs, summing to 9.8 min.", "BoltzTraP2, band interpolation and Boltzmann transport (24 atoms, 12 bands, 587 irreducible k-points): 13 s on 4 vCPUs (Intel Xeon).", "Together these used 2.6 vCPU-hours."]}}